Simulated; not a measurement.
{"material": "amorphous SiO₂/largely crystalline HfO₂ with an oxide layer of 75% Sc and 25% V", "family": "dipole layers between amorphous silica and largely crystalline hafnia", "design": {"dopant": "V", "codopant": "Sc", "share": 75}, "added_cations_1e14_per_cm2": {"Sc": 5.44, "V": 1.81}, "method": "Learned potentials made this structure. NEP89 quenched the two films, and PET-MAD relaxed them, and then, with every mass set to 25 u, melted the middle of the stack at 5000 K, held it at 3200 K for 4.5 ps, cooled it to 1400 K in 9 ps and then to 100 K, and relaxed it. r²SCAN at 500 eV (PAW, Γ point, dipole correction) then relaxed it for up to 12 steps, towards 0.12 eV/Å. Atoms tagged 0 stayed where the potentials put them, and those tagged 2 moved as one body. The undoped stacks' and crystalline oxides' values were calculated beforehand in the DFT code, with the same PAW files. A threshold shift is the vacuum step of a blank, which is the same stack with a layer of HfO₂, less this stack's.", "check_against_measurements": "This method missed its check: for six elements, differences between mean shifts were 0.32 V off, where 0.25 was allowed and predicting no change gives 0.44. That supports a large change's direction, and not its size. The other quantities are unchecked. Measured with Sc alone, in other stacks: −0.05 V for a whole film of its oxide, with fixed charge taken out (Adachi et al., ECS Transactions 11(4), 157, 2007). No measured shift was compared for V.", "limits": "There is no silicon channel, gate metal or fixed charge, and the layer was put at the interface by hand. The potentials have no explicit long-range electrostatics. PET-MAD's energies favour large dipoles more than r²SCAN's do, so it probably exaggerates differences between layers. The slab's free faces can set its gap. The melt's height is fixed by an assumed volume for each oxide, which the added thickness mostly repeats.", "note": "This is one small glass. Its step scatters from glass to glass by 0.6 to 1.2 V, depending on the layer, so only the mean of many is a prediction. A state's shares are as the DFT code divides it among the atoms, and another division would give other shares.", "zero_of_the_shifts": "The blank only adds HfO₂ to HfO₂, which should shift nothing, yet its vacuum step lies 0.26 ± 0.05 V from that of the stack with no layer, for an unknown cause. So the zero of these shifts is unsure by about that much, and those from the blank were mostly more negative than the measured ones. This layer's mean shift is negative from the blank and positive from the stack with no layer, so the calculation doesn't show which way it moves a threshold.", "threshold_shift_of_all_cells_V": {"mean": -0.195, "standard_error": 0.083, "cells": 126, "mean_from_the_stack_with_no_layer": 0.074}, "r2SCAN": {"vacuum_step_hafnia_less_silica_eV": -1.945, "slab_gap_eV": 2.135, "highest_filled_state_shares": {"O": 0.95, "Si": 0.03, "Hf": 0.0, "Sc": 0.01, "V": 0.0}, "lowest_empty_state_shares": {"O": 0.26, "Si": 0.0, "Hf": 0.04, "Sc": 0.02, "V": 0.69}, "threshold_shift_V": 0.452, "largest_force_left_eV_per_angstrom": 0.08, "dopants": {"Sc": {"effective_coordination_number": 4.51, "oxygen_bond_angstrom": 2.049, "share_of_its_oxygens_on_Si": 0.08, "share_of_its_oxygens_on_Hf": 0.72}, "V": {"effective_coordination_number": 3.85, "oxygen_bond_angstrom": 1.725, "share_of_its_oxygens_on_Si": 0.0, "share_of_its_oxygens_on_Hf": 0.62}}, "Si_O_Si_bridges": 46, "oxygens_on_one_Si": 4, "O_O_bonds": 0}, "HSE06_on_that_structure": {"vacuum_step_hafnia_less_silica_eV": -2.03, "slab_gap_eV": 3.39}, "structure_from_the_learned_potentials": {"cell_angstrom": [10.5, 10.5, 29.0], "elements": "O Si Si O O Si Si O O Si O O Si O O O O O Si O O O O O O O O O Si O O Si O O O Si Si O O O Si O O O Si O O Si O O Si Si Si O Si O O O O Si O O Si Si Si O Si Si O O O O Hf Hf O Hf Hf O O O Hf Hf O O O O O O O O O O Hf O O O Hf Hf Hf O O O O O O Hf O Hf O O O O O O O O O Hf Hf Hf O O O Hf O O O Hf O O Hf Hf Hf O O Hf O O Hf O O Hf O Hf O Sc Sc V O V O Sc O Sc O Sc O O O O O O O O Sc O", "tags": "1000101111101001001100001010101011101111000010000101110001101010001001101211121122121222121222211212211122211212112222212111111212112122221111221111111111111111111111", "positions_angstrom": [[10.22, 0.027, 10.015], [2.773, 7.508, 6.1], [5.548, 6.995, 6.904], [3.584, 1.217, 7.845], [2.453, 2.254, 9.902], [3.217, 6.475, 8.61], [10.353, 5.084, 10.623], [2.842, 3.009, 12.378], [3.76, 10.476, 10.26], [4.299, 10.181, 11.776], [8.284, 2.522, 9.212], [2.497, 7.604, 7.699], [2.995, 1.898, 13.578], [8.548, 8.969, 5.942], [0.393, 4.509, 6.679], [10.442, 1.332, 12.283], [6.854, 7.806, 7.416], [10.115, 5.268, 9.042], [3.717, 1.352, 9.427], [4.237, 8.598, 11.957], [9.142, 8.653, 8.512], [6.147, 5.694, 6.142], [2.276, 0.732, 5.713], [8.913, 0.657, 7.479], [1.335, 4.477, 10.85], [10.33, 0.14, 5.335], [1.67, 1.726, 14.46], [8.212, 4.478, 7.386], [10.004, 10.448, 11.658], [4.796, 1.503, 5.563], [9.215, 4.069, 11.209], [2.027, 4.667, 6.632], [3.269, 6.82, 10.173], [8.434, 10.138, 12.019], [5.11, 2.122, 9.799], [0.05, 9.358, 8.933], [5.338, 3.723, 9.599], [3.459, 0.49, 12.89], [0.232, 9.098, 12.215], [2.015, 7.27, 12.239], [6.69, 4.342, 6.843], [7.545, 0.778, 5.219], [4.416, 7.71, 5.948], [2.776, 3.269, 6.223], [7.249, 0.486, 11.353], [5.593, 3.934, 7.985], [2.401, 5.958, 5.664], [9.656, 5.201, 7.494], [9.346, 6.672, 6.883], [7.526, 2.068, 11.663], [8.824, 0.057, 5.947], [2.641, 3.538, 10.875], [0.721, 7.787, 11.41], [0.883, 8.261, 9.841], [1.202, 10.078, 6.04], [2.55, 5.073, 8.12], [4.798, 6.534, 8.264], [10.209, 6.504, 11.376], [3.986, 4.313, 10.294], [6.364, 1.635, 5.976], [6.658, 4.217, 10.414], [6.475, 1.238, 7.558], [7.949, 3.236, 10.639], [3.366, 1.736, 6.33], [7.773, 1.135, 8.541], [0.888, 9.844, 7.63], [3.55, 7.15, 11.741], [8.456, 7.984, 7.208], [6.737, 3.186, 5.731], [4.513, 6.179, 12.627], [7.302, 0.18, 9.749], [1.851, 8.677, 5.447], [4.434, 3.179, 19.628], [4.51, 2.142, 23.355], [4.425, 7.62, 15.2], [7.99, 3.167, 19.65], [1.056, 8.392, 19.64], [2.759, 0.994, 23.78], [8.007, 9.85, 18.066], [2.722, 9.772, 20.093], [2.756, 10.06, 22.252], [6.262, 10.058, 22.25], [9.01, 2.641, 15.027], [4.509, 3.395, 21.774], [0.839, 4.5, 14.077], [6.262, 8.686, 23.72], [9.76, 8.685, 23.732], [8.02, 8.647, 21.769], [6.217, 7.301, 19.783], [2.757, 6.247, 23.781], [6.114, 2.139, 16.532], [4.51, 0.671, 21.965], [9.757, 4.805, 22.256], [8.009, 5.923, 21.961], [6.26, 0.994, 23.779], [2.749, 2.008, 20.003], [7.958, 8.456, 19.625], [4.509, 7.393, 23.352], [2.724, 5.757, 18.371], [1.001, 8.647, 21.769], [8.012, 3.397, 21.772], [8.268, 1.887, 17.906], [6.033, 9.541, 16.317], [6.321, 9.79, 20.106], [1.008, 0.674, 21.963], [2.756, 4.806, 22.259], [4.508, 5.92, 21.966], [1.009, 3.09, 19.702], [6.167, 2.013, 19.465], [6.261, 3.435, 23.727], [1.088, 7.122, 17.862], [8.011, 0.674, 21.96], [7.979, 7.128, 17.848], [9.765, 7.293, 19.727], [1.008, 3.396, 21.776], [2.755, 8.686, 23.72], [6.259, 6.245, 23.779], [8.011, 2.141, 23.354], [6.259, 4.807, 22.256], [5.603, 6.304, 14.324], [4.51, 8.646, 21.769], [0.921, 1.767, 18.134], [9.62, 4.549, 20.06], [6.352, 0.662, 17.926], [10.102, 5.367, 16.324], [0.928, 9.74, 18.114], [9.712, 1.993, 19.995], [8.011, 7.393, 23.352], [4.461, 7.491, 17.788], [9.755, 3.433, 23.73], [9.797, 0.599, 18.51], [4.544, 8.61, 19.68], [1.006, 7.394, 23.353], [2.846, 4.563, 20.08], [9.756, 6.241, 23.781], [9.759, 10.055, 22.254], [9.759, 0.99, 23.781], [1.007, 5.922, 21.965], [4.425, 3.419, 16.237], [3.857, 2.253, 17.795], [6.308, 4.503, 20.105], [9.759, 5.78, 18.332], [2.759, 3.436, 23.732], [1.008, 2.14, 23.358], [2.966, 9.518, 16.325], [7.912, 8.396, 16.163], [0.026, 2.562, 13.803], [4.46, 8.74, 16.492], [9.736, 9.8, 20.099], [1.111, 5.395, 15.44], [7.988, 4.516, 18.04], [6.335, 5.811, 18.497], [4.117, 2.533, 14.559], [2.663, 0.658, 18.445], [1.384, 6.999, 15.048], [7.8, 3.25, 16.275], [1.012, 4.644, 18.422], [5.84, 0.086, 11.976], [9.695, 9.026, 15.938], [7.194, 7.291, 14.656], [4.589, 4.722, 18.14], [2.826, 7.268, 19.755], [5.906, 4.736, 15.568], [2.691, 4.881, 16.305], [1.0, 8.567, 16.284], [4.559, 10.12, 18.267]]}, "structure_after_r2SCAN": {"cell_angstrom": [10.5, 10.5, 29.0], "elements": "O Si Si O O Si Si O O Si O O Si O O O O O Si O O O O O O O O O Si O O Si O O O Si Si O O O Si O O O Si O O Si O O Si Si Si O Si O O O O Si O O Si Si Si O Si Si O O O O Hf Hf O Hf Hf O O O Hf Hf O O O O O O O O O O Hf O O O Hf Hf Hf O O O O O O Hf O Hf O O O O O O O O O Hf Hf Hf O O O Hf O O O Hf O O Hf Hf Hf O O Hf O O Hf O O Hf O Hf O Sc Sc V O V O Sc O Sc O Sc O O O O O O O O Sc O", "tags": "1000101111101001001100001010101011101111000010000101110001101010001001101211121122121222121222211212211122211212112222212111111212112122221111221111111111111111111111", "positions_angstrom": [[10.168, 0.026, 9.993], [2.773, 7.508, 6.1], [5.548, 6.995, 6.904], [3.584, 1.217, 7.845], [2.422, 2.313, 9.832], [3.217, 6.475, 8.61], [10.341, 5.112, 10.621], [2.764, 2.995, 12.312], [3.697, 10.512, 10.256], [4.235, 10.206, 11.763], [8.302, 2.515, 9.216], [2.497, 7.604, 7.699], [2.845, 1.882, 13.504], [8.548, 8.969, 5.942], [0.393, 4.509, 6.679], [10.373, 1.363, 12.191], [6.854, 7.806, 7.416], [10.115, 5.268, 9.042], [3.687, 1.383, 9.417], [4.24, 8.616, 11.922], [9.142, 8.653, 8.512], [6.147, 5.694, 6.142], [2.276, 0.732, 5.713], [8.913, 0.657, 7.479], [1.332, 4.54, 10.834], [10.33, 0.14, 5.335], [1.505, 1.765, 14.37], [8.212, 4.478, 7.386], [9.933, 10.456, 11.625], [4.796, 1.503, 5.563], [9.208, 4.085, 11.213], [2.027, 4.667, 6.632], [3.231, 6.831, 10.16], [8.365, 10.165, 12.009], [5.082, 2.14, 9.811], [0.05, 9.358, 8.933], [5.326, 3.736, 9.59], [3.321, 0.455, 12.864], [0.157, 9.118, 12.208], [1.996, 7.336, 12.225], [6.69, 4.342, 6.843], [7.545, 0.778, 5.219], [4.416, 7.71, 5.948], [2.776, 3.269, 6.223], [7.182, 0.527, 11.353], [5.593, 3.934, 7.985], [2.401, 5.958, 5.664], [9.656, 5.201, 7.494], [9.346, 6.672, 6.883], [7.494, 2.104, 11.663], [8.824, 0.057, 5.947], [2.615, 3.576, 10.826], [0.686, 7.818, 11.411], [0.886, 8.284, 9.851], [1.202, 10.078, 6.04], [2.55, 5.073, 8.12], [4.798, 6.534, 8.264], [10.18, 6.532, 11.372], [3.984, 4.341, 10.291], [6.364, 1.635, 5.976], [6.664, 4.225, 10.378], [6.475, 1.238, 7.558], [7.948, 3.248, 10.622], [3.366, 1.736, 6.33], [7.773, 1.135, 8.541], [0.888, 9.844, 7.63], [3.517, 7.188, 11.706], [8.456, 7.984, 7.208], [6.737, 3.186, 5.731], [4.461, 6.168, 12.54], [7.258, 0.211, 9.756], [1.851, 8.677, 5.447], [4.241, 3.242, 19.444], [4.312, 2.196, 23.146], [4.331, 7.614, 15.05], [7.796, 3.226, 19.446], [0.869, 8.457, 19.431], [2.561, 1.048, 23.57], [7.824, 9.907, 17.868], [2.532, 9.829, 19.895], [2.559, 10.114, 22.042], [6.065, 10.112, 22.041], [8.828, 2.693, 14.853], [4.312, 3.449, 21.564], [0.692, 4.554, 13.889], [6.064, 8.74, 23.511], [9.562, 8.738, 23.522], [7.823, 8.701, 21.559], [6.032, 7.36, 19.571], [2.56, 6.3, 23.571], [5.919, 2.206, 16.402], [4.312, 0.725, 21.755], [9.56, 4.859, 22.047], [7.812, 5.977, 21.751], [6.063, 1.047, 23.569], [2.551, 2.064, 19.829], [7.773, 8.509, 19.418], [4.312, 7.447, 23.142], [2.534, 5.826, 18.178], [0.804, 8.701, 21.559], [7.814, 3.451, 21.562], [8.078, 1.946, 17.718], [5.854, 9.616, 16.124], [6.131, 9.857, 19.883], [0.811, 0.728, 21.753], [2.558, 4.86, 22.049], [4.31, 5.974, 21.756], [0.814, 3.156, 19.499], [5.973, 2.078, 19.286], [6.063, 3.489, 23.517], [0.909, 7.202, 17.661], [7.814, 0.728, 21.75], [7.801, 7.201, 17.647], [9.58, 7.354, 19.516], [0.811, 3.45, 21.566], [2.558, 8.74, 23.51], [6.062, 6.299, 23.569], [7.814, 2.195, 23.144], [6.062, 4.861, 22.046], [5.556, 6.323, 14.202], [4.313, 8.699, 21.559], [0.735, 1.845, 17.935], [9.428, 4.605, 19.851], [6.16, 0.707, 17.764], [9.927, 5.405, 16.13], [0.773, 9.817, 17.914], [9.522, 2.047, 19.795], [7.813, 7.447, 23.142], [4.267, 7.547, 17.602], [9.558, 3.487, 23.52], [9.616, 0.666, 18.304], [4.348, 8.658, 19.469], [0.808, 7.448, 23.143], [2.647, 4.621, 19.88], [9.559, 6.295, 23.571], [9.562, 10.109, 22.044], [9.562, 1.044, 23.572], [0.809, 5.976, 21.755], [4.255, 3.477, 16.095], [3.658, 2.317, 17.634], [6.118, 4.57, 19.898], [9.564, 5.842, 18.125], [2.562, 3.49, 23.522], [0.811, 2.194, 23.148], [2.814, 9.56, 16.061], [7.774, 8.517, 15.996], [-0.126, 2.615, 13.677], [4.299, 8.794, 16.289], [9.551, 9.861, 19.885], [0.934, 5.462, 15.248], [7.8, 4.582, 17.841], [6.144, 5.872, 18.27], [3.975, 2.511, 14.474], [2.471, 0.724, 18.271], [1.174, 7.072, 14.856], [7.598, 3.313, 16.091], [0.823, 4.721, 18.233], [5.763, 0.168, 11.985], [9.55, 9.176, 15.781], [7.113, 7.338, 14.534], [4.391, 4.789, 17.962], [2.633, 7.324, 19.567], [5.785, 4.788, 15.489], [2.499, 4.948, 16.114], [0.845, 8.654, 16.089], [4.352, 10.162, 18.055]]}, "run_times": ["melt and quench of 2 cells with the learned potential PET-MAD, 64 runs (166 atoms): 2,687 to 6,491 s each on 4 vCPUs (AMD EPYC, Intel Xeon).", "r²SCAN relaxation, 128 runs (166 atoms): 112 to 1,077 s each on 16 vCPUs (AMD EPYC, Intel Xeon).", "HSE06 single point, 4 runs (166 atoms): 555 to 1,062 s each on 16 vCPUs (AMD EPYC, Intel Xeon)."]}